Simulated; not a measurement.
{"formula": "ZnGa2O4", "space_group": "Fd-3m", "property": "the optical frequencies, with the atoms that move in each", "method": {"name": "lattice dynamics at Γ, starting from the crystal as relaxed in r²SCAN", "program": "our DFT code", "run_in": "r²SCAN", "as_run": ["Our DFT code calculated the vibrations at Γ by perturbation theory in r²SCAN, for the relaxed crystal."], "in_general": "The harmonic frequencies at the zone centre of the primitive cell are calculated in the ground state's own method and magnetic order, for a metal or an insulator. They leave out the longitudinal shift, anharmonicity and the rest of the zone, so they can't show that a crystal is stable. Against 15 or more crystals' measurements, r²SCAN's and HSE06's highest frequency was typically 2 or 3% off, more if soft. Our DFT code gives the force constants, or VASP the forces on displaced atoms, from which our own scripts take them. The scripts impose the crystal's symmetry and the acoustic sum rule, and find the modes."}, "notes": ["Our DFT code calculated the vibrations at Γ by perturbation theory in r²SCAN, for the relaxed crystal."], "values": {"lowest_optical_vibration_at_Γ_in_cm⁻¹": 133, "highest_vibration_at_Γ_without_the_longitudinal_shift_in_cm⁻¹": 709}, "structure": {"origin_choice": 2, "cell": {"a": 8.328}, "sites": [["Zn", "8a", 0.125, 0.125, 0.125], ["Ga", "16d", 0.5, 0.5, 0.5], ["O", "32e", 0.2616, 0.2616, 0.2616]], "relaxed_in": "r²SCAN", "starting_structure": "a calculated one from the Materials Project"}, "notes_on_the_results": {"notes": ["Optical vibrations at Γ in cm⁻¹, each with the element that has the largest share of its kinetic energy: 133 (×3, 94% Ga), 174 (×3, 55% Zn), 183 (×3, 95% Zn), 218 (×2, 99% Ga), 329 (×3, 100% O), 330 (×3, 71% Ga), 366 (×2, 100% O), 394 (×3, 66% O), 404 (99% Ga), 420 (×3, 94% O), 463 (×3, 95% O), 551 (×2, 99% O), 558 (×3, 91% O), 605 (×3, 99% O), 695 (99% O), 709 (100% O). In a polar crystal these are the transverse frequencies.", "Each element's frequency in cm⁻¹, if one of its atoms moved in every primitive cell, all in step, with the other atoms held, as a root mean square over sites and directions: Zn 209, Ga 264 and O 483. The root mean square of all the frequencies at Γ, with the three acoustic ones as zero, is 399 cm⁻¹."]}, "run_times": {"this_calculation": ["Our DFT code, r²SCAN DFPT Γ-point phonons with their ground state (14 atoms, 4×4×4 k-mesh): 24 s on 16 vCPUs (AMD EPYC)."]}}